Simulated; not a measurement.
{"formula": "CaCe2PuN4", "space_group": "Imma", "property": "band gap", "method": {"name": "HSE06, without phonons or spin–orbit coupling", "program": "dft"}, "notes": ["HSE06 exaggerates a metal's splitting of the spins, and can make a half-metal of one that really has no such gap, or no moments.", "The calculation keeps the crystal's symmetry, so it could miss a gap that needs orbitals or charges to order, or atoms to pair.", "The remaining notes are on the crystal's structure and ground state.", "r²SCAN leaves the 4f electron of trivalent Ce at the Fermi level, which can make an insulator a metal. A partly filled 4f shell has several states in r²SCAN, and a calculation can end in one that is up to 0.1 eV per atom above the lowest.", "A partly filled 5f shell has several states in r²SCAN, and a calculation can end in one that is up to 0.1 eV per atom above the lowest, with another gap and another ranking of the magnetic orders. In our tests, r²SCAN's volumes for metals with moments on plutonium ran from 6% too small to 10% too large.", "The ground state's moments on plutonium are the spins alone, without the orbital moments that spin–orbit coupling brings. The real moments on plutonium, and their order, may be quite different, and in many such metals they vanish.", "Spin–orbit coupling, which is left out, splits the 5f bands of plutonium, and DFT can miss strong correlation in them, so the real states at the Fermi level may be quite different.", "r²SCAN can give a metal moments that are too large, or that the real one lacks, and can choose the wrong order."], "caution": "Some of these results are doubtful; see the notes after them.", "structure": {"cell": {"a": 7.115, "b": 7.115, "c": 10.033}, "sites": [["Ca", "4a", 0, 0, 0], ["Ce", "4b", 0, 0, 0.5], ["Ce", "4c", 0.25, 0.25, 0.25], ["Pu", "4d", 0.25, 0.25, 0.75], ["N", "8h", 0, 0.0058, 0.7443], ["N", "8i", 0.2335, 0.25, 0.5021]], "relaxed_in": "r²SCAN", "starting_structure": "a calculated one from the Alexandria database"}, "values": {"band_gap_eV": 0.0, "gap_of_one_spin_eV": 1.58}, "ground_state": {"method": "r²SCAN", "program": "dft", "energy_above_hull_meV_per_atom": 22, "band_gap_eV": 0.0, "magnetic_order": "ferromagnetic", "kind_of_order_is_decided_in_this_method": false}, "notes_on_the_results": {"notes": ["It is a half-metal in HSE06: the minority spin has a gap of 1.58 eV, with the Fermi level about 1.3 eV above the gap's lower edge.", "In r²SCAN it isn't a half-metal.", "The remaining notes are on the crystal's structure and ground state.", "The magnetic order is undecided, since the states that were compared may fill their orbitals differently."], "on_the_method": {"known_error": "In our tests HSE06 and r²SCAN disagreed on which magnets are half-metals, as on Co₂MnSi and Co₂FeSi, and we have no test of one spin's gap against measurement."}}, "run_times": {"this_property": ["HSE06 single point with band energies, 2 runs (16 atoms, 4×4×4 k-mesh, bands at 5 k-points, spin-polarised): 13 to 25 min each on 16 vCPUs.", "PBEsol+U single point, 3 runs (16 atoms, 2×2×2 k-mesh, spin-polarised): 30 to 66 s each on 4 vCPUs (Intel Xeon), summing to 2.1 min.", "PBEsol+U search for the lowest filling of the orbitals (16 atoms, 2×2×2 k-mesh, spin-polarised, light settings): 5.5 min on 4 vCPUs (Intel Xeon).", "Together these used 11 vCPU-hours."]}}